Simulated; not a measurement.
{"property": "hyperfine couplings of a paramagnetic defect, as ESR and ENDOR would see them", "host": "4H-SiC", "formula": "SiC", "defect": "Cl on a site of C next to P on a site of C", "symbol": "Cl_C–P_C", "charge": -1, "spin_S": "1/2", "lies_on": "the hexagonal site of C and the quasi-cubic site of C", "method": "Every coupling is calculated by DFT, and not measured, in the plane-wave PAW program VASP 6.6.1 (a patched build), with the tensors as in Szász, Hornos, Marsman and Gali (Phys. Rev. B 88, 075202). Each is under its method's name: the screened hybrid HSE06; DD-PBE0, an unscreened hybrid with a share of 1/ε∞ = 0.151 of exact exchange (with ε∞ from r²SCAN in our DFT code); the meta-GGA r²SCAN; or the GGA PBEsol. With less exact exchange a trapped carrier tends to spread further. The cell has 160 sites, on r²SCAN's lattice from our DFT code, with the Γ point alone, a cutoff of 400 eV and the PAW files C, Cl_GW, P_GW and Si_GW. The starting structure and the spin came from an earlier search over sites, shapes and spins, in r²SCAN and HSE06 in our DFT code. HSE06 relaxed it at that spin, aiming at forces under 0.05 eV/Å. Each method was then made self-consistent at that one structure and spin, from HSE06's orbitals. To show the one k-point's error, which is probably smaller in the hybrids, PBEsol was also run on a 2×2×2 Monkhorst–Pack mesh. The contact term includes VASP's perturbative term for the core's polarisation at C, which VASP finds with a GGA's potential in every method. It leaves out the frozen core's polarisation at Cl, P and Si. The calculation is scalar-relativistic, with no spin–orbit coupling, and so has no g shift and no orbital term. It has no vibrations either. Nuclear spins, moments and abundances are from EasySpin's table, after Stone (IAEA INDC(NDS)-0658 and 0650).", "lab_check": "For nuclei other than transition-metal guests' own, the method passed its check against 73 measured couplings of 45 centres: HSE06's median error in a coupling's size was 7%, with 65 within 30%. DD-PBE0's was 7%, r²SCAN's 10% and PBEsol's 19%. HSE06's median error in 16 measured quadrupole couplings' sizes was 8%, and 58 of 71 centres had the point group of their source's model. Signs weren't checked, and many of the measured values were read from abstracts or from others' tables. Another 8 measured centres have no finished calculation.", "known_error": "In tests in HSE06 on a few centres, the largest coupling of the atom with the most spin changed by up to 7% in a cell twice as large (5 centres, in SiC, AlN, Si₃N₄ and HfO₂), by up to 3% with a higher cutoff and finer grids (9 centres), and by under 1% when relaxed further (10). In the first two of those tests, weaker couplings changed by up to 11% and 6%. All of those were at the Γ point. For five more centres in smaller cells of InGaZnO₄, In₂O₃ and ZnO, three of them at a mean-value point, the higher cutoff and finer grids changed none by over 4%. In narrower gaps the spin reaches further, and the errors are larger: for Se⁺ in Si, in PBEsol, 512 sites on a mesh changed the nearest Si's coupling by about 20%, and a weaker one by over a factor of two. Each PAW file was tested on a few small radicals or free ions, against all-electron X2C in PySCF in the same functional, with the coupling's operator by our own code. Each isotope below has VASP's error in a for the worst test with s-like spin, and for the worst with pure p or d spin, whose a comes from polarisation alone, where there was such a test. Those errors are percentages of the all-electron HSE06 value, and a positive one lies on the side away from zero. With p or d spin, much of r²SCAN's and PBEsol's difference from HSE06 in a is this error in the core's treatment, so b and the atoms' spins compare the functionals more fairly. The field gradients weren't tested in that way. Quadrupole couplings of B, Zn, Ga, Ge and In may be somewhat off. Searching 61 defects again, with three times the random moves, found a lower state at 7 of their 183 stable charges (4%).", "definitions": "Couplings are for H = S·A·I, with the state's whole spin S, and include the sign of the isotope's magnetic moment. The isotropic part a is the contact term. The axial part b is half of the dipolar principal value of largest size, so an axial tensor has a + 2b along its axis and a − b across it. At g = 2, 28.0 MHz splits a line by 1 mT. Vzz is the electric field gradient's principal value of largest size, and η is |Vxx − Vyy|/|Vzz|. In the methods other than HSE06, b and Vzz are from the principal values whose axes lie nearest to HSE06's. An atom's spin is the net spin, in electrons, of all the space that is nearer to it than to any other atom, so a vacancy's is shared among its neighbours. The parts by angular momentum are those within its PAW sphere, which misses much of a diffuse orbital and can take in some of a neighbour's. Places are in Å from the defect's middle. They and the axes are in the Cartesian frame of the primitive cell below. A small v is a vacancy.", "notes": ["In HSE06 13% of the net spin lies on the half of the cell's atoms that are furthest from the defect and from its main spins, so its couplings probably depend on the cell's size."], "structure_in_HSE06": {"in_words": "One Cl lies on a 4-fold site of C, with 4 Si at 2.13 to 2.68 Å. One P lies on a 4-fold site of C, with 4 Si at 2.10 to 2.15 Å. Those two atoms are 3.14 Å apart. Of the host's other atoms, these have drawn together: Si–Si from 3.08 to 2.51 Å, Si–Si from 3.08 to 2.48 Å, Si–Si from 3.08 to 2.51 Å, Si–Si from 3.08 to 2.43 Å and Si–Si from 3.08 to 2.44 Å.", "atoms_as_element_x_y_z_spin": ["Cl 0.82 0.47 1.25 0.02", "P -0.82 -0.47 -1.25 0.00", "Si 1.00 0.58 -1.42 0.00", "Si -2.53 0.58 -0.57 0.00", "Si -0.76 -2.48 -0.57 0.00", "Si 2.55 -0.56 1.94 0.01", "Si -0.72 -0.41 -3.41 0.00", "Si 0.79 2.72 2.03 0.27", "Si -1.36 -0.79 2.11 0.01"]}, "spin_on_all_atoms_by_element": {"HSE06": {"C": 0.28, "Cl": 0.02, "P": 0.0, "Si": 0.7}, "DD-PBE0": {"C": 0.28, "Cl": 0.02, "P": 0.0, "Si": 0.69}, "r²SCAN": {"C": 0.28, "Cl": 0.02, "P": 0.0, "Si": 0.7}, "PBEsol": {"C": 0.3, "Cl": 0.02, "P": 0.0, "Si": 0.68}, "PBEsol on the mesh": {"C": 0.33, "Cl": 0.02, "P": 0.0, "Si": 0.65}}, "isotopes": {"³⁵Cl": {"I": "3/2", "γ/2π_MHz/T": 4.177, "Q_barn": -0.0817, "natural_abundance_percent": 75.78, "tests_on_radicals": {"with s-like spin": {"all_electron_a_in_HSE06_MHz": 75.1, "VASP's_error_percent": {"HSE06": 2, "r²SCAN": -10, "PBEsol": 9}}, "with pure p spin": {"all_electron_a_in_HSE06_MHz": -17.0, "VASP's_error_percent": {"HSE06": -28, "r²SCAN": 82, "PBEsol": -97}}, "VASP's_error_in_b_in_HSE06_percent": 0}}, "³¹P": {"I": "1/2", "γ/2π_MHz/T": 17.251, "natural_abundance_percent": 100.0, "tests_on_radicals": {"with s-like spin": {"all_electron_a_in_HSE06_MHz": 1159, "VASP's_error_percent": {"HSE06": 2, "r²SCAN": -4, "PBEsol": 3}}, "with pure p spin": {"all_electron_a_in_HSE06_MHz": 131, "VASP's_error_percent": {"HSE06": 14, "r²SCAN": -21, "PBEsol": 31}}, "VASP's_error_in_b_in_HSE06_percent": -1}}, "²⁹Si": {"I": "1/2", "γ/2π_MHz/T": -8.465, "natural_abundance_percent": 4.6832, "tests_on_radicals": {"with s-like spin": {"all_electron_a_in_HSE06_MHz": -416, "VASP's_error_percent": {"HSE06": 1, "r²SCAN": -5, "PBEsol": 2}}, "with pure p spin": {"all_electron_a_in_HSE06_MHz": -145, "VASP's_error_percent": {"HSE06": 3, "r²SCAN": -15, "PBEsol": 8}}, "VASP's_error_in_b_in_HSE06_percent": -1}}, "¹³C": {"I": "1/2", "γ/2π_MHz/T": 10.708, "natural_abundance_percent": 1.07, "tests_on_radicals": {"with s-like spin": {"all_electron_a_in_HSE06_MHz": 288, "VASP's_error_percent": {"HSE06": 1, "r²SCAN": 9, "PBEsol": 5}}, "with pure p spin": {"all_electron_a_in_HSE06_MHz": 83.2, "VASP's_error_percent": {"HSE06": 5, "r²SCAN": 40, "PBEsol": 19}}, "VASP's_error_in_b_in_HSE06_percent": 3}}}, "about_the_shells": "No symmetry was imposed on the runs. The approximate point group has those of the crystal's operations that keep the nearby atoms within 0.07 Å (0.2 Å in a flexible network, if its bonds match), and the main spins and their couplings within 15%, in HSE06 or on a mesh if one was run. Spins and tensors are averaged over it, since the supercell and its k-point often have less symmetry than the defect. Where they split like nuclei by more than that, the group found is too low. A shell is the nuclei of one element that lie about as far from the defect's middle and whose principal values match within about 5% of the largest, by symmetry or by chance. Its values are their mean, and its place, neighbours and axis are those of one of them. Only the defect's own atoms, those with the most spin and the most strongly coupled are given, and none that lies nearly as close to the defect's image in the next cell. The values are for one frozen structure, whose spin can be gathered on fewer atoms than ESR finds. A real centre that hops or tunnels between like distortions shows their average, and one on another of the host's sites may differ.", "approximate_point_group": "C1", "shells": [{"nucleus": "³⁵Cl", "count": 1, "role": "the defect's own", "place_Å": "0.82 0.47 1.25", "from_the_nearest_atom_with_the_most_spin_Å": 2.38, "neighbours": "2 Si at 2.13 to 2.38 Å", "spin_on_each_atom": {"HSE06": 0.022, "DD-PBE0": 0.021, "r²SCAN": 0.021, "PBEsol": 0.021, "PBEsol on the mesh": 0.021}, "spin_in_its_sphere_in_HSE06": {"s": 0.004, "p": 0.009, "d": 0.003}, "isotropic_a_MHz": {"HSE06": 33.9, "DD-PBE0": 32.3, "r²SCAN": 30.7, "PBEsol": 26.0, "PBEsol on the mesh": 19.8}, "axial_b_MHz": {"HSE06": 2.75, "DD-PBE0": 2.69, "r²SCAN": 2.52, "PBEsol": 2.38, "PBEsol on the mesh": 2.78}, "principal_values_in_HSE06_MHz": [39.4, 31.7, 30.7], "axis_of_b_in_HSE06": "0.43 0.73 0.53", "quadrupole_coupling_eQVzz/h_MHz": {"HSE06": -22.5, "DD-PBE0": -22.1, "r²SCAN": -21.8, "PBEsol": -20.6, "PBEsol on the mesh": -21.8}, "η_in_HSE06": 0.61}, {"nucleus": "³¹P", "count": 1, "role": "the defect's own", "place_Å": "-0.82 -0.47 -1.25", "from_the_nearest_atom_with_the_most_spin_Å": 4.85, "neighbours": "4 Si at 2.10 to 2.15 Å", "spin_on_each_atom": {"HSE06": 0.0, "DD-PBE0": 0.0, "r²SCAN": 0.0, "PBEsol": 0.0, "PBEsol on the mesh": 0.001}, "isotropic_a_MHz": {"HSE06": -0.98, "DD-PBE0": -0.86, "r²SCAN": -1.02, "PBEsol": -0.47, "PBEsol on the mesh": -0.19}, "axial_b_MHz": {"HSE06": 0.13, "DD-PBE0": 0.12, "r²SCAN": 0.1, "PBEsol": 0.09, "PBEsol on the mesh": 0.24}, "principal_values_in_HSE06_MHz": [-1.15, -1.07, -0.72], "axis_of_b_in_HSE06": "0.49 0.55 0.68"}, {"nucleus": "²⁹Si", "count": 1, "role": "the one with the most spin in HSE06", "place_Å": "0.79 2.72 2.03", "neighbours": "3 C at 1.83 to 1.84 Å and 1 Cl at 2.38 Å", "spin_on_each_atom": {"HSE06": 0.272, "DD-PBE0": 0.253, "r²SCAN": 0.27, "PBEsol": 0.189, "PBEsol on the mesh": 0.215}, "spin_in_its_sphere_in_HSE06": {"s": 0.009, "p": 0.109, "d": 0.015}, "isotropic_a_MHz": {"HSE06": -66.4, "DD-PBE0": -57.4, "r²SCAN": -79.7, "PBEsol": -40.5, "PBEsol on the mesh": -52.2}, "axial_b_MHz": {"HSE06": -37.5, "DD-PBE0": -35.2, "r²SCAN": -36.4, "PBEsol": -27.0, "PBEsol on the mesh": -30.2}, "principal_values_in_HSE06_MHz": [-141, -28.9, -28.8], "axis_of_b_in_HSE06": "-0.01 0.94 0.35"}, {"nucleus": "²⁹Si", "count": 1, "caution": "Some of these results are doubtful; see the notes after them.", "place_Å": "-0.74 4.91 1.86", "from_the_nearest_atom_with_the_most_spin_Å": 2.68, "neighbours": "4 C at 1.88 to 1.89 Å", "spin_on_each_atom": {"HSE06": 0.06, "DD-PBE0": 0.057, "r²SCAN": 0.057, "PBEsol": 0.046, "PBEsol on the mesh": 0.049}, "spin_in_its_sphere_in_HSE06": {"s": 0.004, "p": 0.004, "d": 0.013}, "isotropic_a_MHz": {"HSE06": -37.9, "DD-PBE0": -38.8, "r²SCAN": -35.3, "PBEsol": -40.2, "PBEsol on the mesh": -24.3}, "axial_b_MHz": {"HSE06": -1.8, "DD-PBE0": -1.79, "r²SCAN": -1.7, "PBEsol": -1.62, "PBEsol on the mesh": -1.52}, "principal_values_in_HSE06_MHz": [-41.5, -36.2, -36.0], "axis_of_b_in_HSE06": "0.86 -0.02 0.52", "notes_on_the_results": {"caution": ["Between the one k-point and the mesh, PBEsol differs by over a third in this shell's largest hyperfine coupling, so every method is rough there."]}}, {"nucleus": "¹³C", "count": 1, "place_Å": "0.79 2.23 3.80", "from_the_nearest_atom_with_the_most_spin_Å": 1.83, "neighbours": "4 Si at 1.83 to 1.89 Å", "spin_on_each_atom": {"HSE06": 0.03, "DD-PBE0": 0.029, "r²SCAN": 0.028, "PBEsol": 0.025, "PBEsol on the mesh": 0.029}, "spin_in_its_sphere_in_HSE06": {"s": 0.004, "p": 0.005}, "isotropic_a_MHz": {"HSE06": 29.6, "DD-PBE0": 28.6, "r²SCAN": 32.7, "PBEsol": 24.6, "PBEsol on the mesh": 21.3}, "core's_part_of_a_in_HSE06_MHz": -0.29, "axial_b_MHz": {"HSE06": 1.9, "DD-PBE0": 1.81, "r²SCAN": 1.97, "PBEsol": 1.54, "PBEsol on the mesh": 2.02}, "principal_values_in_HSE06_MHz": [33.4, 27.9, 27.5], "axis_of_b_in_HSE06": "0.12 0.93 -0.34"}, {"nucleus": "¹³C", "count": 1, "place_Å": "2.38 3.15 1.21", "from_the_nearest_atom_with_the_most_spin_Å": 1.84, "neighbours": "4 Si at 1.84 to 1.89 Å", "spin_on_each_atom": {"HSE06": 0.028, "DD-PBE0": 0.027, "r²SCAN": 0.027, "PBEsol": 0.024, "PBEsol on the mesh": 0.027}, "spin_in_its_sphere_in_HSE06": {"s": 0.003, "p": 0.005}, "isotropic_a_MHz": {"HSE06": 22.6, "DD-PBE0": 21.8, "r²SCAN": 25.6, "PBEsol": 18.8, "PBEsol on the mesh": 15.2}, "core's_part_of_a_in_HSE06_MHz": -0.45, "axial_b_MHz": {"HSE06": 1.92, "DD-PBE0": 1.81, "r²SCAN": 2.0, "PBEsol": 1.44, "PBEsol on the mesh": 1.89}, "principal_values_in_HSE06_MHz": [26.4, 20.8, 20.5], "axis_of_b_in_HSE06": "-0.61 0.48 0.63"}, {"nucleus": "¹³C", "count": 1, "place_Å": "-2.29 5.79 1.22", "from_the_nearest_atom_with_the_most_spin_Å": 4.42, "neighbours": "4 Si at 1.86 to 1.89 Å", "spin_on_each_atom": {"HSE06": 0.011, "DD-PBE0": 0.011, "r²SCAN": 0.011, "PBEsol": 0.009, "PBEsol on the mesh": 0.013}, "spin_in_its_sphere_in_HSE06": {"s": 0.003, "p": 0.004}, "isotropic_a_MHz": {"HSE06": 24.2, "DD-PBE0": 24.0, "r²SCAN": 23.3, "PBEsol": 21.7, "PBEsol on the mesh": 19.9}, "core's_part_of_a_in_HSE06_MHz": -0.1, "axial_b_MHz": {"HSE06": 0.82, "DD-PBE0": 0.76, "r²SCAN": 0.81, "PBEsol": 0.56, "PBEsol on the mesh": 1.06}, "principal_values_in_HSE06_MHz": [25.8, 23.5, 23.3], "axis_of_b_in_HSE06": "0.73 -0.29 0.62"}, {"nucleus": "¹³C", "count": 1, "place_Å": "3.86 5.80 1.22", "from_the_nearest_atom_with_the_most_spin_Å": 4.42, "neighbours": "4 Si at 1.87 to 1.89 Å", "spin_on_each_atom": {"HSE06": 0.015, "DD-PBE0": 0.014, "r²SCAN": 0.015, "PBEsol": 0.013, "PBEsol on the mesh": 0.013}, "spin_in_its_sphere_in_HSE06": {"s": 0.003, "p": 0.007}, "isotropic_a_MHz": {"HSE06": 21.9, "DD-PBE0": 22.0, "r²SCAN": 22.2, "PBEsol": 21.8, "PBEsol on the mesh": 20.9}, "core's_part_of_a_in_HSE06_MHz": -0.95, "axial_b_MHz": {"HSE06": 1.41, "DD-PBE0": 1.37, "r²SCAN": 1.4, "PBEsol": 1.19, "PBEsol on the mesh": 1.1}, "principal_values_in_HSE06_MHz": [24.7, 20.6, 20.4], "axis_of_b_in_HSE06": "0.71 0.44 -0.55"}], "agreement_between_methods": {"about": "Each is against HSE06. The overlap is 1 − Σ|s − s′|/Σ(|s| + |s′|) over all atoms, and is 1 where their spins are the same. The counts and the mean are over the shells above that have a principal value of 5 MHz or more in HSE06, and the mean is of the changes' sizes, in the principal value whose axis lies nearest to that of HSE06's largest.", "DD-PBE0": {"overlap_of_the_atoms'_spins": 0.96, "shells_with_the_same_sign_of_a": "7 of 7", "same_strongest_shell": true, "mean_change_in_the_largest_principal_value_percent": 4}, "r²SCAN": {"overlap_of_the_atoms'_spins": 0.98, "shells_with_the_same_sign_of_a": "7 of 7", "same_strongest_shell": true, "mean_change_in_the_largest_principal_value_percent": 7}, "PBEsol": {"overlap_of_the_atoms'_spins": 0.84, "shells_with_the_same_sign_of_a": "7 of 7", "same_strongest_shell": true, "mean_change_in_the_largest_principal_value_percent": 16}}, "host_crystal": {"space_group": "P6_3mc", "primitive_cell_Å": ["3.0779 0.0000 0.0000", "-1.5390 2.6655 0.0000", "0.0000 0.0000 10.0772"], "supercell_matrix": [[0, 4, 0], [2, -1, -1], [-5, -2, 0]], "nearest_image_Å": 12.3}, "run_times": ["a rough start in PBEsol or PBEsol+U, an HSE06 relaxation, and the couplings in HSE06 and then in the three other methods, and in PBEsol on a mesh, in VASP (160 atoms): 4,782 s on 16 vCPUs (AMD EPYC)."]}